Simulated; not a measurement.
{"formula": "CmSiS3", "space_group": "P2_1/c", "property": "relaxed structure and formation energy", "method": {"name": "r²SCAN", "program": "dft", "known_error": "On compounds of Pa to Cm in our tests, with or without rVV10, it missed over 50 measured formation enthalpies by 0.07 to 0.08 eV per atom and 147 volumes by 2.2% on average."}, "notes": ["DFT took every step of the relaxation. No distortion of lower symmetry was looked for, except any that an order of spins or orbitals brings, so the crystal may be unstable against one.", "The values with spin–orbit coupling rest on a further run, with no atom moved and the spins started along c. All the others leave it out. With Pa to Cm we haven't tested the coupling's effect on the formation energy against measurement, and it can differ much between functionals and between programs.", "The hull is built from a list of measured and predicted phases of these elements, in the same method. Most of those were relaxed by a learned potential and then loosely by DFT, which in a few left the potential's cell as it was.", "In our tests the cohesive energies of Th to Cm missed by up to 1 eV per atom.", "The density takes Cm's mass number as 247.", "A label such as S1 counts that element's sites, in the structure's order.", "Our list of phases has no other structure of this formula, so none was compared.", "Nearly all the compounds of Cm from which the hull is built are copies of like elements' compounds, so a missing competing phase is likelier than usual.", "Curium has no stable isotope, so this crystal is radioactive.", "The gap in r²SCAN is typically 20 to 30% too narrow, by our tests.", "With spin–orbit coupling a gap in r²SCAN is usually too narrow, so it needn't be nearer the real one than the gap without.", "r²SCAN can choose the wrong magnetic order, or give one to a crystal that really has none."], "caution": "Some of these results are doubtful; see the notes after them.", "values": {"formation_energy_eV_per_atom": -1.482, "energy_above_hull_meV_per_atom": 20, "cohesive_energy_eV_per_atom": 4.94, "band_gap_eV": 2.05, "gap_is_direct": false, "least_direct_gap_eV": 2.17, "density_g_per_cm3": 5.58, "volume_Å3_per_atom": 22.09, "magnetic_order": "ferromagnetic", "kind_of_order_is_decided_in_this_method": false, "net_moment_μB_per_formula_unit": 7.0, "formation_energy_with_spin_orbit_eV_per_atom": -1.466, "band_gap_with_spin_orbit_eV": 1.87, "dimensions_of_bonding": 3, "is_polar": false, "nearest_neighbours_Å": {"Si–S": 2.11, "Cm–S": 2.81}, "neighbours": {"Cm": "8 S at 2.81 to 3.16 Å", "Si": "3 S (1 at 2.11, 1 at 2.12 and 1 at 2.13 Å) and 1 Si at 2.26 Å [SiS₃, with angles of 109, 113 and 118°]", "S1": "1 Si at 2.13 Å and 3 Cm (1 at 2.89, 1 at 2.95 and 1 at 3.16 Å)", "S2": "1 Si at 2.12 Å and 3 Cm (1 at 2.97, 1 at 3.07 and 1 at 3.15 Å)", "S3": "1 Si at 2.11 Å and 2 Cm at 2.81 and 2.90 Å"}, "shortest_distances_of_other_pairs_Å": {"Cm–Si": 3.52}, "lowest_mixture_of_other_formulas": [{"formula": "Cm4Si3S12", "space_group": "P2_1/c", "share_of_atoms": 0.95, "formation_energy_eV_per_atom": -1.582, "structure_is_by_analogy": true}, {"formula": "Si", "share_of_atoms": 0.05}], "energy_above_that_mixture_meV_per_atom": 20}, "structure": {"cell": {"a": 6.568, "b": 7.37, "c": 10.994, "beta": 123.88}, "sites": [["Cm", "4e", 0.2124, 0.1262, 0.253], ["Si", "4e", 0.147, 0.6045, 0.0677], ["S", "4e", 0.0665, 0.1802, 0.9282], ["S", "4e", 0.2871, 0.6868, 0.9434], ["S", "4e", 0.4124, 0.0175, 0.7689]], "relaxed_in": "r²SCAN", "before_relaxation": {"source": "a guess, made by putting other elements into another crystal's structure, with its cell estimated from like compounds, by learned potentials and a fit to DFT's volumes", "space_group": "P2_1/c", "cell": {"a": 6.566, "b": 7.359, "c": 10.945, "beta": 123.71}, "sites": [["Cm", "4e", 0.2128, 0.1271, 0.2524], ["Si", "4e", 0.1482, 0.6037, 0.0685], ["S", "4e", 0.0659, 0.1802, 0.9284], ["S", "4e", 0.2859, 0.6862, 0.9422], ["S", "4e", 0.4148, 0.018, 0.7712]]}}, "notes_on_the_results": {"notes": ["The lowest orders that were compared lie within 1 meV per magnetic atom of each other, so in this method the crystal would order only below about 10 K, if at all, unless other pairs of spins couple more strongly.", "Through its 8 S, Cm shares edges with 4 Cm and 2 Si, and corners with 6 Cm and 4 Si. Through its 3 S, Si shares edges with 2 Cm, and corners with 4 Cm.", "The formation energy is relative to antiferromagnetic distorted double hcp Cm, diamond Si and orthorhombic S₈.", "The relaxed crystal is itself among the listed phases, one built by analogy with a form of SmSiS₃.", "The magnetic order is undecided, since the lowest states are too close to rank with confidence.", "The gap depends on the order: in r²SCAN and on the same k-points, another state, with opposed spins and no net moment, has a gap that is 0.12 eV wider.", "The band gap runs from the top of the valence bands at Γ in the majority spin to the bottom of the conduction bands at the zone-boundary point k = (0.5, 0, 0) in the other. The least direct gap within one spin lies at Γ. Here k is in the reciprocal axes of the conventional cell."]}, "run_times": {"relaxation_and_ground_state": ["r²SCAN single point, 6 runs (20 atoms, 24 k-points, spin-polarised): from 28 s to 71 s (both of those: light settings) on 4 vCPUs, summing to 4.3 min.", "r²SCAN single point, 14 runs (spin-polarised): from 16 s (20 atoms, 24 k-points, light settings) to 2.4 min (20 atoms, 96 k-points) on 16 vCPUs, summing to 11 min.", "r²SCAN relaxation (20 atoms, 24 k-points, spin-polarised, 6 steps): 56 s on 16 vCPUs (AMD EPYC).", "r²SCAN single point with band energies, 3 runs (20 atoms, spin-polarised): from 19 s (18 k-points, bands at 18 k-points) to 99 s (96 k-points, bands at 74 k-points) on 16 vCPUs (Intel Xeon), summing to 3.0 min.", "r²SCAN+SOC single point with band energies, 2 runs (20 atoms, 18 k-points): 4.1 min (bands at 18 k-points) and 25 min (with a search for the band edges over many further k-points) on 16 vCPUs (Intel Xeon).", "Together these used 12 vCPU-hours."]}}